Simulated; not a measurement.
{"formula": "NdMgGa", "space_group": "P-62m", "property": "surface energy and work function", "of": {"face": "(1 1 -2 1)", "terminations": ["2 Ga, with 2 Nd at 0.22 Å beneath it as cut", "MgGa, with Nd at 0.47 Å beneath it as cut"]}, "method": {"name": "r²SCAN on a slab", "program": "our DFT code", "known_error": "In our r²SCAN tests, work functions were 0.2 eV too low on average and up to 0.7 (37 faces of 16 crystals), and five elements' mean surface energies within 21% of measurement; compounds' are untested."}, "notes": ["The surface stress is rough: in our test on one face of a metal, it went from 0.8 to 1.9 N/m with the mesh and the thickness.", "The cut breaks 11.9 Nd–Mg (3.37 to 3.55 Å), 9.2 Nd–Ga (3.15 to 3.18 Å), 6.6 Mg–Ga (2.88 to 2.90 Å), 5.3 Nd–Nd (3.86 Å) and 2.6 Mg–Mg (3.13 Å) bonds per nm², for the two new faces together.", "The slab's two sides differ, so its energy and stress are their means, and any pair of numbers is in the order of the terminations.", "The slab is bare and stoichiometric. A learned potential (PET-OMat) chose its cut and starting positions, from which r²SCAN relaxed it, with its middle held. A reconstruction may have been missed, and no other thickness was tried.", "The remaining notes are on the crystal's structure and ground state.", "Nd is calculated as trivalent, with its 4f electrons held in the core, so their moment and levels are left out. Its PAW file is pslibrary's, regenerated with an added f projector that was set by agreement with VASP."], "values": {"mean_surface_energy_J_per_m2": 1.09, "work_function_eV": [3.72, 3.59], "mean_tensile_surface_stress_averaged_over_directions_N_per_m": 0.8, "outer_atoms_move_out_from_slab_middle_A": [{"Ga": -0.17}, {"Ga": -0.2, "Mg": -0.09}]}, "structure": {"cell": {"a": 7.453, "c": 4.531}, "sites": [["Nd", "3f", 0.423, 0, 0], ["Mg", "3g", 0.7579, 0, 0.5], ["Ga", "1a", 0, 0, 0], ["Ga", "2d", "1/3", "2/3", 0.5]], "relaxed_in": "r²SCAN", "starting_structure": "a measured one from the Crystallography Open Database", "slab": {"atoms": 36, "thickness_A": 11.5, "surface_cell": {"a": 8.72, "b": 8.72, "gamma": 95.5}}}, "ground_state": {"method": "r²SCAN", "program": "our DFT code", "energy_above_hull_meV_per_atom": 0, "magnetic_order_without_4f_moments": "none"}, "run_times": {"this_property": ["The learned potential PET-OMat, first guess at the structure, which DFT may not use (9 atoms): 6 s on 4 vCPUs (AMD EPYC).", "The learned potential PET-OMat, screening and relaxations of candidate slabs, 3 runs (at most 112 atoms): from 23 s (1 face) to 3.0 min (11 faces) on 16 vCPUs, summing to 4.2 min.", "Our DFT code, r²SCAN relaxation in a fixed cell, 5 runs (cell with vacuum): from 12 s (18 atoms, 40 k-points, 4 steps) to 1.8 min (36 atoms, 25 k-points, 4 steps) on 16 vCPUs, summing to 4.8 min.", "Our DFT code, r²SCAN single point, 5 runs (cell with vacuum): from 18 s (18 atoms, 96 k-points) to 3.1 min (36 atoms, 49 k-points) on 16 vCPUs, summing to 6.3 min.", "Our DFT code, r²SCAN single point, 3 runs (9 atoms): from 49 s (960 k-points) to 3.1 min (1,127 k-points) on 4 vCPUs (Intel Xeon), summing to 7.0 min.", "Together these used 4.6 vCPU-hours.", "These runs were for 5 cuts of its faces together."]}}